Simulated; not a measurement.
{"formula": "La3BiNSe", "space_group": "P2_1/m", "property": "optical response and colour of a metal", "method": {"name": "r²SCAN+rVV10", "program": "dft", "known_error": "In our tests on 21 metals, its reflectance near 633 nm missed the measured one by 4 percentage points in the median, but by 19 to 28 in copper, TiN and AuAl₂, and in an earlier test by 38 in VN."}, "notes": ["The spectrum is that of independent particles, without local fields or spin–orbit coupling. The free electrons' damping isn't calculated, but taken as 0.1 eV. The transitions between bands are smeared by 0.1 eV, and their lifetimes, which would smooth peaks and dips, are left out.", "A reflectance is a flat surface's at normal incidence, and the colour is that of its mirror reflection in daylight. They and ε are means over polarisations. The film is free-standing and has that mean ε, and the sunlight is AM1.5G. The sphere is far smaller than the wavelength, and a value for a range is a mean over photon energy.", "r²SCAN+rVV10 misplaces the f levels of La, so the transitions from or to them are unreliable.", "The lowest plasmon is taken as the first energy at which ε₁ rises through zero with an ε₂ under 2, or under 5 if that zero is sharp. The strongest peak of energy loss can lie far higher. Over 8 eV ε₁ often grazes zero, so the plasmon can be many eV wide, and another zero could have counted. Its energy hasn't been tested against measurement."], "structure": {"cell": {"a": 9.17, "b": 4.342, "c": 9.555, "beta": 101.76}, "sites": [["La", "2e", 0.0778, 0.25, 0.3277], ["La", "2e", 0.3382, 0.25, 0.9812], ["La", "2e", 0.6032, 0.25, 0.3406], ["Bi", "2e", 0.6788, 0.25, 0.7189], ["N", "2e", 0.5875, 0.25, 0.1036], ["Se", "2e", 0.1519, 0.25, 0.6494]], "relaxed_in": "r²SCAN+rVV10", "starting_structure": "a calculated one from the Alexandria database"}, "values": {"unscreened_plasma_energy_of_free_electrons_eV": 2.05, "least_unscreened_plasma_energy_over_polarisations_eV": 1.75, "polarisation_of_plasmon_and_onset": "in the direction in which the crystal conducts best", "lowest_plasmon_eV": 11.76, "interband_onset_eV": null, "reflectance_percent": {"450 nm": 31, "550 nm": 30, "633 nm": 30, "650 nm": 30}, "permittivity_at_633_nm": {"ε1": 8.4, "ε2": 6.2}, "interband_ε2": {"0.5 eV": 14, "0.75 eV": 8.0, "1 eV": 5.7, "1.25 eV": 4.0, "1.5 eV": 4.5, "2 eV": 6.4, "3 eV": 6.9, "5 eV": 7.9}, "colour_CIELAB": {"L*": 62, "a*": 0, "b*": -1, "C*": 1}, "sunlight_absorbed_by_an_opaque_piece_percent": 70, "daylight_through_a_10_nm_film_percent": 50, "width_of_hyperbolic_range_eV": 0.0, "absorption_of_a_small_sphere_in_water_um2_per_um3": {"400 to 700 nm": 12, "700 to 1350 nm": 6.7}, "mean_interband_ε2_from_800_to_2500_nm": 6.4}, "ground_state": {"method": "r²SCAN+rVV10", "program": "dft", "energy_above_hull_meV_per_atom": 117, "magnetic_order": "none"}, "notes_on_the_results": {"notes": ["The free electrons' plasma energy is 2.05 eV (2.3 along b, 2.0 perpendicular to the bc plane and 1.8 along c). The plasmon is given for light polarised in the direction in which the crystal conducts best. That polarisation's ε₁ first rises through zero at 0.73 eV, but with an ε₂ of 10 that is too damped to count as a plasmon. The lowest zero that is sharp, or has little loss, is the plasmon at 11.76 eV.", "Up to 8 eV, the mean ε₂ of the transitions between bands has a local peak of 8.3 at 4.5 eV. For light polarised in the direction in which the crystal conducts best, the ε₂ of the transitions between bands is already over 1 at 0.3 eV, the lowest energy that is looked at, so no onset is given. A clear window, in which it stays under 1 just above the plasmon, is looked for only where the plasmon lies under 5 eV.", "Between 0.5 and 5 eV, a small sphere of it in water absorbs with its most prominent peak at 1.00 eV, where its cross-section for each volume is 10 μm² per μm³ and ε is 0.28 + 4.9i for the polarisation that absorbs most. By 5 eV that cross-section has risen further, to 45. The sphere's plasmon needs ε₁ near −3.5 and a small ε₂.", "From 5.43 eV to 6.59 eV, ε₁ is negative for one polarisation and positive for another, and that is the widest of several such stretches. But to count as hyperbolic it has to be larger in size than ε₂ in both, and no such range is 0.05 eV wide. Within that stretch it comes nearest at 5.84 eV, where ε is −1.7 + 6.2i at 19° from a and 0.68 + 6.7i at 31° from c."]}, "run_times": {"this_property": ["r²SCAN+rVV10 single point with independent-particle optics (12 atoms, 150 k-points, 243 bands, k·p interpolation between the k-points): 1.8 min on 16 vCPUs (Intel Xeon)."]}}